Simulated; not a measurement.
{"formula": "Zr21S8", "space_group": "I4/m", "property": "surface energy and work function", "of": {"face": "(1 1 0)", "terminations": ["Zr, with S at 0.30 Å and 3 Zr at 1.14 Å beneath it as cut", "S, with Zr at 0.41 Å beneath it as cut"]}, "method": {"name": "r²SCAN on a slab", "program": "dft", "known_error": "In our r²SCAN tests, work functions were 0.2 eV too low on average and up to 0.7 (37 faces of 16 crystals), and five elements' mean surface energies within 21% of measurement; compounds' are untested."}, "notes": ["The surface stress is rough: in our test on one face of a metal, it went from 0.8 to 1.9 N/m with the mesh and the thickness.", "The cut breaks 24.4 Zr–Zr (3.11 to 3.64 Å) and 19.9 Zr–S (2.60 to 2.78 Å) bonds per nm², for the two new faces together.", "The slab's two sides differ, so its energy and stress are their means, and any pair of numbers is in the order of the terminations.", "The slab is bare and stoichiometric. A learned potential (PET-OMat) chose its cut and starting positions, from which r²SCAN relaxed it, with its middle held. A reconstruction may have been missed, and no other thickness was tried."], "structure": {"cell": {"a": 17.984, "c": 3.55}, "sites": [["Zr", "2a", 0, 0, 0], ["Zr", "8h", 0.0329, 0.2735, 0], ["Zr", "8h", 0.0845, 0.5466, 0], ["Zr", "8h", 0.1909, 0.3961, 0], ["Zr", "8h", 0.1945, 0.8, 0], ["Zr", "8h", 0.3645, 0.4544, 0], ["S", "8h", 0.067, 0.1328, 0], ["S", "8h", 0.2053, 0.6458, 0]], "relaxed_in": "r²SCAN", "starting_structure": "a calculated one from the Materials Project", "slab": {"atoms": 29, "thickness_A": 12.7, "surface_cell": {"a": 3.55, "b": 12.84, "gamma": 82.1}}}, "values": {"mean_surface_energy_J_per_m2": 1.55, "work_function_eV": [3.93, 3.87], "mean_tensile_surface_stress_averaged_over_directions_N_per_m": 1.3, "outer_atoms_move_out_from_slab_middle_A": [{"Zr": -0.2}, {"S": -0.08}]}, "ground_state": {"method": "r²SCAN", "program": "dft", "energy_above_hull_meV_per_atom": 12, "magnetic_order": "none"}, "notes_on_the_results": {"notes": ["Another cut of this face gives 1.66 J/m², as the mean of its two sides."]}, "run_times": {"this_property": ["The learned potential PET-OMat, first guess at the structure, which DFT may not use (29 atoms): 18 s on 4 vCPUs (Intel Xeon).", "The learned potential PET-OMat, screening and relaxations of candidate slabs, 6 runs: from 15 s (at most 112 atoms) to 2.9 min (at most 193 atoms, 3 faces) on 16 vCPUs (AMD EPYC), summing to 9.9 min.", "r²SCAN relaxation in a fixed cell, 4 runs (cell with vacuum): from 64 s (29 atoms, 33 k-points, 6 steps) to 6.3 min (174 atoms, 9 k-points, 8 steps) on 16 vCPUs (AMD EPYC), summing to 10 min.", "r²SCAN single point, 7 runs: from 73 s (29 atoms, 80 k-points, cell with vacuum) to 4.0 min (174 atoms, 16 k-points, cell with vacuum) on 16 vCPUs (AMD EPYC), summing to 15 min.", "Together these used 9.4 vCPU-hours.", "These runs were for 4 cuts of its faces together."]}}